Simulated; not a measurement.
{"formula": "Co", "space_group": "P6_3/mmc", "property": "relaxed structure and formation energy", "method": {"name": "r²SCAN", "program": "dft", "known_error": "On elements in our tests, it missed measured volumes by 1.5% on average. Its competing phases and elements may have used one too. Put on one zero, their energies agreed within 0.13 meV per atom in nine of ten, but about one magnetic run in fifty ended in another state."}, "notes": ["A learned potential took the relaxation's first steps, and DFT finished it. No distortion of lower symmetry was looked for, except any that an order of spins or orbitals brings, so the crystal may be unstable against one.", "The hull is built from a list of measured and predicted phases of these elements, in the same method. Most of those were relaxed by a learned potential and then loosely by DFT, which in a few left the potential's cell as it was.", "In our tests the cohesive energies of 22 transition metals missed by 0.4 eV per atom on average, and a compound carries its elements' errors in proportion.", "The states at the Fermi level are averaged over about 0.1 eV.", "A label such as Co1 counts that element's sites, in the structure's order.", "A crystal with this formula and space group has been made, but this one began from another, predicted structure, and needn't have the same arrangement of atoms.", "The relaxed crystal is itself among the listed phases, one from the Materials Project.", "r²SCAN can give a metal moments that are too large, or that the real one lacks, and can choose the wrong order."], "values": {"formation_energy_eV_per_atom": 0.017, "energy_above_hull_meV_per_atom": 23, "cohesive_energy_eV_per_atom": 4.71, "band_gap_eV": 0.0, "states_at_fermi_level_per_eV_per_atom": 0.63, "unenhanced_sommerfeld_coefficient_mJ_per_K2_per_mol_of_atoms": 1.49, "density_g_per_cm3": 9.16, "volume_Å3_per_atom": 10.68, "magnetic_order": "ferromagnetic", "kind_of_order_is_decided_in_this_method": true, "net_moment_μB_per_formula_unit": 1.78, "dimensions_of_bonding": 3, "is_polar": false, "nearest_neighbours_Å": {"Co–Co": 2.47}, "neighbours": {"Co1": "12 Co at 2.47 Å [cuboctahedron]", "Co2": "12 Co at 2.47 Å [anticuboctahedron]"}}, "measured": ["Measured on Co (phase not stated): Sommerfeld coefficient 5 mJ/(K²·mol of atoms) (2 to 18 K).", "Measured on Co (A1, Fm-3m): band gap 0 eV (metallic, no gap).", "Measured on Co (phase not stated): band gap 0 eV (a metal, no gap).", "Measured on Co (hcp, P63/mmc): cohesive energy 4.39 eV per atom.", "Measured on Co (hcp, P63/mmc): cohesive energy 102 kcal/mol (heat of sublimation).", "Measured on Co (α, hexagonal, P63/mmc): density 8.9 g/cm³.", "Measured on Co (α, hcp, P63/mmc): density 8.9 g/cm³ (293 K).", "Measured on Co (face-centered cubic, Fm-3m): formation enthalpy 0.11 kcal/mol (298 K, relative to hexagonal Co).", "Measured on Co (β, fcc, Fm-3m): formation enthalpy 0.11 kcal/mol (298 K, relative to α hexagonal Co).", "Measured on Co (β, fcc, Fm-3m): formation enthalpy 0.11 kcal/mol, or 0.00477 eV/atom (298 K, relative to α hexagonal Co).", "Measured on Co (fcc, Fm-3m): saturation moment per atom 1.7 μB (bulk phase value).", "Measured on Co (phase not stated): saturation moment per atom 1.72 μB (at absolute zero).", "Measured on Co (Fm-3m): volume 11.13 Å³/atom (291 K, diffraction)."], "structure": {"cell": {"a": 2.472, "c": 8.072}, "sites": [["Co", "2a", 0, 0, 0], ["Co", "2c", "1/3", "2/3", 0.25]], "relaxed_in": "r²SCAN", "before_relaxation": {"source": "a calculated one from the Alexandria database", "space_group": "P6_3/mmc", "cell": {"a": 2.497, "c": 8.091}, "sites": [["Co", "2a", 0, 0, 0], ["Co", "2c", "1/3", "2/3", 0.25]]}}, "notes_on_the_results": {"notes": ["The formation energy is relative to ferromagnetic fcc Co (lower in r²SCAN than its usual form).", "The crystal lies 23 meV per atom above another structure of this formula, one from the Materials Project in space group Im-3m. That structure has a formation energy of −0.006 eV per atom and 11.0 Å³ per atom, and is listed with 1 atom in its primitive cell. On its own mesh of k-points, that structure's gap is zero in r²SCAN."]}, "run_times": {"relaxation_and_ground_state": ["The learned potential PET-OMat, first guess at the structure, which DFT may not use (4 atoms): 8 s on 4 vCPUs (Intel Xeon).", "r²SCAN single point, 9 runs: from 4 s (4 atoms, 960 k-points, spin-polarised, light settings) to 16 s (8 atoms, 490 k-points, spin-polarised, light settings) on 4 vCPUs (AMD EPYC), summing to 75 s.", "r²SCAN single point (16 atoms, 240 k-points, spin-polarised, light settings): 9 s on 16 vCPUs (AMD EPYC).", "r²SCAN relaxation, 3 runs (4 atoms, 1,125 k-points, spin-polarised): from 10 s (6 steps) to 28 s (11 steps) on 4 vCPUs (AMD EPYC), summing to 64 s.", "r²SCAN relaxation, 3 runs (4 atoms, spin-polarised): from 14 s (6,561 k-points, 6 steps) to 40 s (5,832 k-points, 9 steps) on 16 vCPUs (AMD EPYC), summing to 71 s.", "r²SCAN single point (4 atoms, 980 k-points, spin-polarised, light settings): 19 s on 4 vCPUs (AMD EPYC).", "r²SCAN single point with band energies (4 atoms, 6,561 k-points, bands at 358 k-points, spin-polarised): 8 s on 16 vCPUs (AMD EPYC).", "Together these used 35 vCPU-minutes."]}}